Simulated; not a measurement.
{"formula": "Ti6PtSb", "space_group": "Pm-3", "property": "relaxed structure and formation energy", "method": {"name": "r²SCAN", "program": "dft", "known_error": "On alloys and other crystals with few anions or none in our tests, it missed measured formation enthalpies by 0.05 eV per atom and volumes by 1.5% on average. Its competing phases and elements may have used one too. Put on one zero, their energies agreed within 0.13 meV per atom in nine of ten, but about one magnetic run in fifty ended in another state."}, "notes": ["A learned potential took the relaxation's first steps, and DFT finished it. No distortion of lower symmetry was looked for, except any that an order of spins or orbitals brings, so the crystal may be unstable against one.", "The values with spin–orbit coupling rest on a further run, with no atom moved and the spins started along c. All the others leave it out.", "The hull is built from a list of measured and predicted phases of these elements, in the same method. Most of those were relaxed by a learned potential and then loosely by DFT, which in a few left the potential's cell as it was.", "In our tests the cohesive energies of 22 transition metals missed by 0.4 eV per atom on average, and a compound carries its elements' errors in proportion.", "The states at the Fermi level are averaged over about 0.1 eV.", "The formation energy is relative to ω-Ti (lower in r²SCAN than its usual form), fcc Pt and rhombohedral Sb.", "Our list of phases has no other structure of this formula, so none was compared."], "caution": "Some of these results are doubtful; see the notes after them.", "structure": {"cell": {"a": 5.109}, "sites": [["Ti", "6f", 0.2396, 0, 0.5], ["Pt", "1a", 0, 0, 0], ["Sb", "1b", 0.5, 0.5, 0.5]], "relaxed_in": "r²SCAN", "before_relaxation": {"source": "a calculated one from the Open Quantum Materials Database", "space_group": "Pm-3", "cell": {"a": 5.102}, "sites": [["Ti", "6f", 0.2393, 0, 0.5], ["Pt", "1a", 0, 0, 0], ["Sb", "1b", 0.5, 0.5, 0.5]]}}, "values": {"formation_energy_eV_per_atom": -0.564, "energy_above_hull_meV_per_atom": 5, "cohesive_energy_eV_per_atom": 5.11, "band_gap_eV": 0.0, "states_at_fermi_level_per_eV_per_atom": 0.74, "unenhanced_sommerfeld_coefficient_mJ_per_K2_per_mol_of_atoms": 1.74, "density_g_per_cm3": 7.52, "volume_Å3_per_atom": 16.67, "magnetic_order": "antiferromagnetic", "kind_of_order_is_decided_in_this_method": false, "net_moment_μB_per_formula_unit": 0.0, "formation_energy_with_spin_orbit_eV_per_atom": -0.567, "band_gap_with_spin_orbit_eV": 0.0, "states_at_fermi_level_with_spin_orbit_per_eV_per_atom": 0.74, "dimensions_of_bonding": 3, "is_polar": false, "nearest_neighbours_Å": {"Ti–Ti": 2.45, "Ti–Pt": 2.83, "Ti–Sb": 2.88}, "neighbours": {"Ti": "10 Ti (1 at 2.45, 1 at 2.66 and 8 at 3.13 Å), 2 Pt at 2.83 Å and 2 Sb at 2.88 Å", "Pt": "12 Ti at 2.83 Å [distorted icosahedron]", "Sb": "12 Ti at 2.88 Å [icosahedron]"}, "lowest_mixture_of_other_formulas": [{"formula": "Ti3Pt", "space_group": "Pm-3n", "share_of_atoms": 0.5, "formation_energy_eV_per_atom": -0.694, "structure_is_from": "the Materials Project"}, {"formula": "Ti3Sb", "space_group": "Pm-3n", "share_of_atoms": 0.5, "formation_energy_eV_per_atom": -0.444, "structure_is_from": "the Materials Project"}], "energy_above_that_mixture_meV_per_atom": 5}, "notes_on_the_results": {"notes": ["The relaxed crystal is itself among the listed phases, one from OQMD.", "The magnetic order is undecided, since the lowest states are too close to rank with confidence. Only some starts reach its moments, and DFT often gives such a metal moments that the real one lacks, so this one's may not be real."]}, "run_times": {"relaxation_and_ground_state": ["The learned potential PET-MAD, first guess at the structure, which DFT may not use (8 atoms): 16 s on 4 vCPUs (AMD EPYC).", "r²SCAN single point, 13 runs (8 atoms): from 7 s (250 k-points, light settings) to 49 s (250 k-points, spin-polarised, light settings) on 4 vCPUs (AMD EPYC), summing to 4.0 min.", "r²SCAN single point, 4 runs (16 atoms, spin-polarised): from 11 s (5×5×5 k-mesh, light settings) to 36 s (432 k-points) on 16 vCPUs (AMD EPYC), summing to 80 s.", "r²SCAN relaxation (8 atoms, 250 k-points, 5 steps): 14 s on 4 vCPUs (AMD EPYC).", "r²SCAN relaxation (16 atoms, 432 k-points, spin-polarised, 4 steps): 54 s on 16 vCPUs (AMD EPYC).", "r²SCAN single point with band energies (16 atoms, 432 k-points, bands at 154 k-points, spin-polarised): 59 s on 16 vCPUs (AMD EPYC).", "r²SCAN single point with density of states (16 atoms, 64 k-points, 512-point k-mesh for the density of states, spin-polarised): 20 s on 16 vCPUs (AMD EPYC).", "r²SCAN+SOC single point with density of states (16 atoms, 64 k-points, 512-point k-mesh for the density of states): 5.1 min on 16 vCPUs (AMD EPYC).", "Together these used 2.6 vCPU-hours."]}}